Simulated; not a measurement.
{"material": "amorphous Ge₄₂As₇Te₂₉Se₂₂", "nominal_atomic_percent": {"As": 7.0, "Ge": 42.0, "Se": 22.0, "Te": 29.0}, "how_its_cells_were_made": "A learned potential (a NEP) cooled 6 melts of about 100 atoms (starting temperature 1200 K) at 0.7 K/ps, under 0.3 GPa, and another, PET-MAD, annealed them. VASP, in r²SCAN+rVV10 without spin, then relaxed each glass's atoms and volume at 0 K. The melts were cooled under a load, which was chosen to bring six trial glasses near their measured densities. So fast a quench leaves more disorder than a real glass has, and the composition may really crystallise or unmix.", "cell": "Number 4 of 6. One cell's values scatter about the glass's.", "atoms_in_the_cell": {"As": 8, "Ge": 42, "Se": 22, "Te": 29}, "structure": {"method": "A learned potential's quench, last relaxed in r²SCAN+rVV10 by our DFT code.", "cubic_cell_side_angstrom": 14.427, "positions_angstrom": {"As": [[3.0, 9.67, 3.17], [10.18, 13.57, 3.71], [6.31, 8.65, 1.57], [1.49, 11.52, 2.42], [3.78, 3.2, 13.71], [0.27, 1.11, 0.08], [1.72, 7.86, 2.04], [4.74, 10.56, 1.67]], "Ge": [[3.49, 1.59, 11.85], [1.03, 12.1, 4.75], [0.67, 6.01, 9.43], [1.27, 9.19, 7.27], [14.37, 9.62, 2.22], [13.89, 2.6, 11.08], [14.36, 5.54, 7.02], [5.02, 13.19, 4.43], [13.42, 6.76, 3.88], [10.94, 1.05, 8.76], [13.82, 1.67, 7.36], [5.3, 14.29, 8.53], [0.25, 13.34, 10.56], [6.55, 1.9, 7.69], [7.06, 4.88, 5.73], [13.9, 10.63, 6.05], [5.65, 0.59, 10.88], [9.62, 14.08, 0.01], [13.72, 3.19, 13.44], [12.93, 6.7, 14.16], [9.91, 9.69, 0.23], [6.63, 7.57, 7.65], [6.5, 5.4, 8.94], [7.61, 11.69, 11.42], [2.62, 8.42, 14.25], [5.79, 2.15, 4.0], [7.36, 5.03, 1.93], [6.32, 12.04, 7.95], [5.97, 0.98, 1.75], [3.8, 7.82, 10.56], [2.38, 2.03, 0.94], [12.08, 13.93, 5.28], [1.7, 12.45, 8.26], [6.46, 7.2, 12.47], [10.06, 7.86, 12.73], [14.28, 4.21, 3.69], [7.13, 9.24, 11.04], [9.51, 11.48, 5.1], [8.55, 2.15, 9.14], [11.2, 3.71, 1.53], [0.66, 9.81, 10.72], [7.84, 8.33, 4.79]], "Se": [[8.19, 10.15, 3.36], [13.64, 11.41, 11.66], [7.62, 1.86, 11.36], [5.25, 5.62, 11.03], [2.93, 0.11, 8.66], [6.01, 2.75, 0.08], [11.36, 3.05, 13.69], [2.84, 6.81, 8.56], [12.03, 6.63, 11.98], [12.93, 2.47, 2.62], [3.63, 10.53, 13.96], [7.39, 9.79, 14.23], [5.49, 4.52, 3.77], [11.52, 1.7, 6.25], [7.73, 2.38, 5.55], [5.04, 3.79, 7.94], [2.65, 10.91, 10.07], [8.75, 8.52, 6.99], [5.62, 9.19, 9.14], [8.34, 12.49, 9.33], [0.65, 3.41, 6.03], [0.3, 5.14, 0.03]], "Te": [[11.47, 12.82, 1.58], [9.46, 8.48, 10.24], [1.91, 3.14, 10.34], [8.47, 5.8, 13.27], [12.62, 0.34, 11.53], [1.33, 7.18, 5.44], [3.67, 14.26, 1.54], [3.35, 11.64, 6.03], [13.67, 8.43, 8.92], [0.14, 0.11, 4.58], [9.89, 11.78, 12.78], [8.93, 6.07, 4.05], [11.21, 6.34, 1.65], [1.27, 7.65, 12.14], [11.99, 5.96, 6.03], [7.51, 13.23, 5.87], [8.91, 2.77, 2.21], [5.61, 12.95, 12.46], [8.97, 4.73, 9.06], [12.31, 12.31, 7.32], [1.82, 14.13, 12.75], [7.5, 13.35, 1.58], [12.38, 3.47, 9.14], [4.75, 6.82, 0.12], [12.45, 9.7, 4.02], [3.96, 1.06, 5.4], [13.21, 9.33, 14.35], [5.33, 7.92, 5.4], [2.32, 3.8, 2.78]]}}, "density": {"method": "The volume that VASP's r²SCAN+rVV10 gave after the learned potential's quench.", "known_error": "It was about 4% under the measured density in 32 chalcogenide glasses and films.", "g_per_cm3": 5.03}, "thermal_conductivity": {"method": "Calculated by the harmonic theory of Allen and Feldman, in r²SCAN+rVV10 without spin, by our plane-wave PAW DFT code. That relaxed the cell's atoms again at its volume, to 0.003 eV/Å, and found its force constants by perturbation theory, at 300 eV and Γ. They were interpolated to 4×4×4 wavevectors. The long-ranged forces of the Born charges are left out in this cell, where the filled and empty levels at that k-point, which may be a defect's, lie within 0.5 eV, and the levels there are smeared by 0.05 eV. A mode's diffusivity sums its couplings to the others by the heat flux, and we gave that sum's delta function a Gaussian's standard deviation of 0.37 meV, which is four spacings of the lower half of the modes. The modes have Bose–Einstein statistics, and the structure is frozen at every temperature. Anharmonicity, the long free paths of sound waves, any electrons' heat and a film's interfaces are left out.", "known_error": "It usually reads low, and it failed its check on changes. For about 35 chalcogenide glasses and films at room temperature, it gave a median of about 0.75 of the measured value, and 0.6 to 1.15 for eight in ten. Most bulk selenides read about 0.7, as did Ge₂Sb₂Te₅, the best-measured film, while one laboratory's films and two Te-rich glasses mostly read high. It followed the changes among bulk Ge–Ga–Se glasses, but among like tellurides it did worse than assuming none. Other temperatures are unchecked, and many such glasses soften or crystallise below 600 K.", "at_300_k_w_per_m_k": 0.153, "along_x_y_and_z_at_300_k_w_per_m_k": [0.136, 0.146, 0.176], "by_temperature_w_per_m_k": {"100 K": 0.139, "150 K": 0.147, "200 K": 0.15, "250 K": 0.152, "300 K": 0.153, "400 K": 0.154, "500 K": 0.154, "600 K": 0.154}}, "run_times": ["r²SCAN+rVV10 relaxation, perturbation theory and Allen–Feldman sums in our DFT code (101 atoms): 885 s on 16 vCPUs (AMD EPYC)."]}